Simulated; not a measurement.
{"formula": "W5Mn", "space_group": "Cmmm", "property": "plasma frequency and Fermi velocity", "method": {"name": "r²SCAN", "program": "The DFT code and BoltzTraP2 26.3.1", "known_error": "In our tests on 28 metals, its plasma frequencies missed the measured ones by 13% in the median and were mostly too high, most of all in the magnets Fe and FeSn, at 1.7 and 2.6 times the measured."}, "notes": ["BoltzTraP2 interpolated the bands from 908 irreducible k-points. The sums over the Fermi surface are at 300 K, without spin–orbit coupling. The plasma frequency is Drude's, unscreened. All electrons are taken to have one mean free path λ, which isn't calculated. Correlations that make electrons heavier are left out.", "These are the figures of the magnetic order that is given, and can change much with that order.", "The remaining notes are on the crystal's structure and ground state.", "r²SCAN can give a metal moments that are too large, or that the real one lacks, and can choose the wrong order."], "values": {"plasma_frequency_eV": 5.17, "rms_fermi_velocity_1e5_m_per_s": 5.44, "resistivity_times_mean_free_path_1e-16_ohm_m2": 11.5, "lowest_plasma_frequency_eV": 4.7, "highest_plasma_frequency_eV": 5.42, "resistivity_times_mean_free_path_along_best_axis_1e-16_ohm_m2": 10.2, "resistivity_times_mean_free_path_along_worst_axis_1e-16_ohm_m2": 15.5, "spin_polarisation_of_current_percent": -30}, "structure": {"cell": {"a": 4.422, "b": 13.242, "c": 3.157}, "sites": [["W", "2a", 0, 0, 0], ["W", "4i", 0, 0.3346, 0], ["W", "4j", 0, 0.1645, 0.5], ["Mn", "2c", 0.5, 0, 0.5]], "relaxed_in": "r²SCAN", "starting_structure": "a calculated one from the Alexandria database"}, "ground_state": {"method": "r²SCAN", "program": "dft", "energy_above_hull_meV_per_atom": 106, "magnetic_order": "ferromagnetic"}, "notes_on_the_results": {"notes": ["The plasma frequency is 5.42 eV along a, 5.35 along c and 4.70 along b, with a root mean square of 5.17.", "The resistivity times λ is 10.2 × 10⁻¹⁶ Ω m² along c, 10.3 along a and 15.5 along b, with a harmonic mean of 11.5.", "The mean plasma frequency is 3.06 eV for the majority spin and 4.16 eV for the minority spin, which add in squares. In these sums the two spins have 0.36 and 0.18 states per eV and atom, with root-mean-square velocities of 3.94 and 7.63 × 10⁵ m/s. With one relaxation time, the current's spin polarisation is 30%, in favour of the minority spin."]}, "run_times": {"this_property": ["r²SCAN single point with band energies, 6 runs (6 atoms, 972 k-points, spin-polarised): from 8 s (bands at 149 k-points) to 28 s (bands at 360 k-points) on 16 vCPUs (Intel Xeon), summing to 1.9 min.", "BoltzTraP2, band interpolation and Boltzmann transport, 3 runs (6 atoms, 15 bands): from 14 s (149 irreducible k-points) to 35 s (908 irreducible k-points) on 4 vCPUs (AMD EPYC), summing to 76 s.", "Together these used 35 vCPU-minutes."]}}